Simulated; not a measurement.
{"step": "CuO(iPr-amd)* → Cu(iPr-amd)* + O*", "abbreviations": {"iPr-amd": "N,N'-diisopropylacetamidinate, C8H17N2"}, "face": "Cu(111)", "about": "Part of a network of reactions for the thermal atomic layer deposition of Cu on itself. The slab was cut from the crystal at rev-vdW-DF2's lattice (a = 3.608 Å), and is 6.2 Å thick, with its lowest 50% of atoms held. In rev-vdW-DF2's tests of this slab with Cl, CO and an adatom, a finer k-mesh than the energies' moved an energy of adsorption by up to 0.02 eV (1.4%), a wider cell (where the site was the same) by 0.03 eV (2.2%), and more held layers by 0.04 eV (3.0%), where the percentages are of those energies' mean size.", "method": "Plane-wave PAW DFT in our DFT code. rev-vdW-DF2 made the structures and vibrations, from starts that learned potentials proposed, and r²SCAN+rVV10, optB88-vdW and RPBE are single points on those structures. optB88-vdW is close kin to rev-vdW-DF2, so their agreement shows little, and RPBE has no dispersion, so it binds large fragments too weakly. A star marks what is adsorbed. Each fragment is alone in its cell on a clean face, where a film that grows is crowded and rough. Energies are electronic, with no zero-point energy unless they say so. The slab is Cu100, with its lowest 50 atoms held, in a cell of 1.41 nm² by 25 Å, with a dipole correction. Its k-mesh is 2×2 shifted for structures and 3×3 shifted for energies, which are extrapolated from a Gaussian smearing of 0.2 eV. Each energy had a search for lower electronic states. rev-vdW-DF2's also tested for a magnet, and the other methods have spin only where it found one. Wavenumbers are with the slab held still, so by the reduced mass the stretch of a bond to one of its atoms is too low, by up to about half where that atom is much the lighter. Reactants and products are each at their lowest found, and apart, from runs that aren't among those timed here. For a metal complex that any cycle doses, a whole silane, H2, O2, O3 and N2O, that is only among the forms in which it lands from the gas. Atoms count as bonded within 1.22 times the sum of their covalent radii plus 0.1 Å, and hollows of different stacking aren't told apart.", "search": "The learned potential PET-MAD began 18 scans and 40 guesses with the bonds half made, and refined the lowest, which it also tried at 24 other places. Another learned potential climbed from 32 copies of the lowest tops. DFT tried 4 of the lowest paths, and a lower one may exist. Moves between sites and conformers are taken to be faster than the step. One calculator jumped between all these structures, which is the likely cause of any warning on its trajectory's energy.", "known_errors": ["Against 15 barriers of small molecules on Ru, Rh, Ir and NiAl, derived from measurements (three are those of functionals that match molecular beams, one of them RPBE), the mean absolute error was 0.41 eV (46% of the mean size) in rev-vdW-DF2, 0.50 (55%) in r²SCAN+rVV10, 0.35 (39%) in optB88-vdW and 0.16 (18%) in RPBE. On average rev-vdW-DF2 put the 7 from the gas 0.56 eV (77%) too low, the 5 splittings on the surface 0.29 eV (31%) too low and the 3 recombinations 0.28 eV (22%) too high. In rev-vdW-DF2, 29 differences between them of over 0.2 eV (0.87 on average) were 58% off, and 86% had the right sign. So rev-vdW-DF2 missed our pass mark (0.2 eV and 25%, with differences under 50% off and 85% right in sign). RPBE met it. Trends between faces are barely tested. No measured case had a halogen, a precursor or a large ligand, or was on Mo or a silicide.", "In all 26 whole reactions that were checked against tabulated enthalpies (of metal halides, carbonyls and RuO₄), all four methods put the way from the gaseous precursor to the film too far uphill, by a mean 1.6 to 1.9 eV a molecule (47% to 57% of the mean size). Their spread doesn't show this error, and how it's shared among the steps is unknown.", "A random 162 steps were searched again on PET-MAD alone, about three times as hard and from another seed. In rev-vdW-DF2 its top was over 0.1 eV lower (about 14% of a typical barrier) in 24, and that much higher in 11. Only 10 of the lower ones were converged saddles that lead to the products, and those were at most 0.5 eV lower.", "As a test of the program alone, VASP made r²SCAN+rVV10 single points on the same structures for 1099 steps of smaller fragments without spin. Its barriers differed from our DFT code's by a mean 0.004 eV (0.6% of their mean size), and by at most 0.03."], "outcome": "The top is a saddle that was converged on DFT's forces, with a negative curvature along its mode. DFT relaxations from its two sides gave the structures before and after it. Those could stop at 0.05 eV/Å, so either may be a shelf and no true minimum.", "top_above_the_reactants_eV": {"rev-vdW-DF2": 0.74, "r²SCAN+rVV10": 0.79, "optB88-vdW": 0.76, "RPBE": 0.83, "range": "0.09 eV, 12% of their mean size (0.05 eV without RPBE)"}, "reaction_energy_eV": {"rev-vdW-DF2": 0.48, "r²SCAN+rVV10": 0.55, "optB88-vdW": 0.49, "RPBE": 0.29, "range": "0.26 eV, 57% of their mean size (0.07 eV without RPBE)", "signs": "agree"}, "rates": {"about": "By transition-state theory, at kT/h over the highest in free energy of the top and the two sides, with no tunnelling, diffusion or count of equivalent paths. Where two fragments meet, a constant is per site, and is to be multiplied by both coverages. The adsorbate's atoms vibrate harmonically on a rigid slab, with imaginary modes and those under 50 cm⁻¹ raised to that, which understates the entropy of what is loosely bound.", "°C": [200, 300, 400], "forward": {"rev-vdW-DF2_zero_point_change_to_the_top_eV": -0.03, "rev-vdW-DF2_prefactor_over_the_top_at_300_°C_per_s": "3.3e+12", "log10_rate_constant_per_s": {"rev-vdW-DF2": [4.9, 6.3, 7.2], "r²SCAN+rVV10": [4.4, 5.8, 6.9], "optB88-vdW": [4.8, 6.2, 7.1], "RPBE": [4.0, 5.5, 6.6], "range": [0.9, 0.8, 0.6], "range_without_RPBE": [0.5, 0.5, 0.3]}}, "backward": {"rev-vdW-DF2_zero_point_change_to_the_top_eV": -0.03, "rev-vdW-DF2_prefactor_over_the_top_at_300_°C_per_s": "1.6e+12", "log10_rate_constant_per_s": {"rev-vdW-DF2": [9.7, 10.1, 10.4], "r²SCAN+rVV10": [9.9, 10.3, 10.6], "optB88-vdW": [9.5, 10.0, 10.4], "RPBE": [6.7, 7.7, 8.4], "range": [3.2, 2.6, 2.2], "range_without_RPBE": [0.4, 0.3, 0.2]}}}, "in_rev-vdW-DF2": {"apart": {"CuO(iPr-amd)*": "Cu to 3 Cu; N to 1 Cu; O to 3 Cu", "Cu(iPr-amd)*": "Cu to 3 Cu; N to 1 Cu", "O*": "O to 3 Cu"}, "along_the_path": {"before": {"eV_against_the_top_on_the_structures_mesh": -0.48, "parting_Cu1–O29_Å": 1.86, "bonded": "Cu to 1 Cu; N to 1 Cu; O to 3 Cu"}, "top": {"eV_against_the_top_on_the_structures_mesh": 0.0, "parting_Cu1–O29_Å": 2.56, "bonded": "Cu to 3 Cu; N to 2 Cu; O to 3 Cu"}, "after": {"eV_against_the_top_on_the_structures_mesh": -0.06, "parting_Cu1–O29_Å": 3.26, "bonded": "Cu to 3 Cu; N to 2 Cu; O to 3 Cu"}}, "at_the_top": {"bonds_to_the_slab_Å": {"Cu1–Cu(s)": [2.34, 2.47, 2.58], "N18–Cu(s)": [2.07, 2.14], "O29–Cu(s)": [1.91, 1.95, 1.95]}, "own_bonds_Å": {"C2–C6": 1.51, "Cu1–N7": 1.93, "C6–N7": 1.31, "N7–C8": 1.48, "C8–C10": 1.53, "C8–C14": 1.53, "C6–N18": 1.41, "N18–C19": 1.51, "C19–C21": 1.53, "C19–C25": 1.53}, "bader_charge_e": -0.95, "bader_charges_e": {"Cu1": 0.42, "C2": 0.01, "C6": 0.95, "N7": -1.11, "C8": 0.34, "C10": 0.02, "C14": 0.01, "N18": -1.03, "C19": 0.32, "C21": 0.01, "C25": 0.01, "O29": -0.97}, "work_function_eV": {"clean": 5.04, "with_it": 3.92}, "d_band_centre_of_the_bonded_atoms_when_clean_eV": -2.45, "largest_move_of_a_slab_atom_Å": 0.23, "wavenumbers_cm-1": "7 47 55 58 74 86 99 104 119 152 157 178 188 206 228 236 259 262 274 289 298 303 333 371 385 422 432 467 517 538 588 654 757 817 864 881 894 905 914 928 952 1002 1015 1088 1093 1108 1114 1135 1150 1199 1229 1293 1316 1327 1337 1341 1346 1359 1365 1410 1416 1422 1424 1425 1430 1440 1440 1448 1450 1508 2690 2917 2918 2923 2928 2934 2938 2985 2989 2992 2994 2998 3001 3006 3008 3020 3062", "structure_Å": "Cu1 0.00 0.00 1.91; C2 3.88 0.82 3.42; H3 4.79 0.40 3.00; H4 3.89 1.91 3.26; H5 3.88 0.65 4.51; C6 2.66 0.20 2.77; N7 1.45 0.62 3.02; C8 1.19 1.68 4.03; H9 1.99 1.65 4.79; C10 -0.13 1.36 4.71; H11 -0.96 1.38 3.97; H12 -0.36 2.11 5.48; H13 -0.12 0.36 5.18; C14 1.17 3.06 3.38; H15 0.35 3.12 2.64; H16 2.11 3.30 2.86; H17 1.00 3.83 4.15; N18 2.85 -0.87 1.87; C19 2.99 -2.17 2.62; H20 3.07 -2.95 1.82; C21 4.28 -2.30 3.44; H22 4.26 -1.69 4.35; H23 4.40 -3.35 3.74; H24 5.16 -2.02 2.83; C25 1.76 -2.53 3.44; H26 1.87 -3.55 3.83; H27 1.62 -1.85 4.30; H28 0.85 -2.49 2.82; O29 -2.00 -1.45 1.25; Cu(s) 1.69 -0.84 0.15; Cu(s) 0.42 1.45 -0.04; Cu(s) -0.84 -0.80 -0.12; Cu(s) 4.21 -0.75 0.22; Cu(s) -2.15 -3.06 0.16; Cu(s) -3.47 -0.77 0.16"}}, "notes": ["Whatever has over nine atoms other than H is in a wider cell than the rest. Each energy is taken against its own cell's clean slab."], "doubts": ["Some of these results are doubtful; see the notes after them."], "notes_on_the_results": {"doubts": ["On a rigid slab the saddle has no imaginary mode, so its lowest one is left out of the rates."]}, "run_times": ["a search for a fragment's poses with the learned potential PET-MAD (129 atoms): 2,797 s on 16 vCPUs (Intel Xeon).", "a search for a step's saddles with the learned potential PET-MAD (129 atoms): 1,897 s on 16 vCPUs (Intel Xeon).", "rev-vdW-DF2 search for a saddle and its ends in our DFT code, with the learned potential PET-MAD choosing the steps, 2 runs (129 atoms): 1,379 to 2,099 s each on 16 vCPUs (AMD EPYC).", "rev-vdW-DF2 relaxation of a slab in our DFT code (100 atoms): 52 s on 16 vCPUs (AMD EPYC).", "rev-vdW-DF2 single point on a slab in our DFT code, with a search for lower electronic states, 2 runs (100 atoms): 39 to 812 s each on 16 vCPUs (AMD EPYC, Intel Xeon).", "r²SCAN+rVV10 single point on a slab in our DFT code, with a search for lower electronic states, 2 runs (100 to 129 atoms): 264 to 1,312 s each on 16 vCPUs (AMD EPYC, Intel Xeon).", "optB88-vdW single point on a slab in our DFT code, with a search for lower electronic states, 2 runs (100 to 129 atoms): 136 to 194 s each on 16 vCPUs (AMD EPYC, Intel Xeon).", "RPBE single point on a slab in our DFT code, with a search for lower electronic states, 2 runs (100 to 129 atoms): 118 to 165 s each on 16 vCPUs (Intel Xeon).", "searches for saddles and their ends with a learned potential, and not DFT (129 atoms): 32 s on one shared H100.", "a run of our DFT code that needed more memory (129 atoms): 1,784 s on 16 vCPUs (Intel Xeon).", "rev-vdW-DF2 single point on a slab in our DFT code, with a search for lower electronic states (129 atoms): 311 s on 32 vCPUs (AMD EPYC).", "rev-vdW-DF2 force constants of an adsorbate by finite differences in our DFT code, 5 runs (129 atoms): 992 to 3,828 s each on 16 vCPUs (AMD EPYC, Intel Xeon)."]}